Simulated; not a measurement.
{"formula": "Gd2GeO5", "space_group": "Pnma", "property": "relaxed structure and formation energy", "method": {"name": "r²SCAN", "program": "dft", "known_error": "On oxides and halides in our tests, it missed measured formation enthalpies by 0.07 eV per atom and volumes by 1% on average. Its competing phases and elements may have used any of our builds. Put on one zero, their energies agreed within 0.13 meV per atom in nine of ten, but about one magnetic run in fifty ended in another state."}, "notes": ["A learned potential took the relaxation's first steps, and DFT finished it. No distortion of lower symmetry was looked for, except any that an order of spins or orbitals brings, so the crystal may be unstable against one.", "The hull is built from a list of measured and predicted phases of these elements, in the same method. Most of those were relaxed by a learned potential and then loosely by DFT, which in a few left the potential's cell as it was.", "A label such as Gd1 counts that element's sites, in the structure's order.", "The formation energy is relative to ferromagnetic hcp Gd, diamond Ge and O₂ molecules.", "The gap in r²SCAN is typically 20 to 30% too narrow, by our tests.", "r²SCAN can choose the wrong magnetic order, or give one to a crystal that really has none."], "caution": "Some of these results are doubtful; see the notes after them.", "structure": {"cell": {"a": 10.435, "b": 3.758, "c": 11.086}, "sites": [["Gd", "4c", 0.1028, 0.25, 0.2181], ["Gd", "4c", 0.1368, 0.25, 0.5555], ["Ge", "4c", 0.1816, 0.25, 0.8754], ["O", "4c", 0.0186, 0.25, 0.841], ["O", "4c", 0.2232, 0.25, 0.033], ["O", "4c", 0.2652, 0.25, 0.7313], ["O", "4c", 0.268, 0.25, 0.3779], ["O", "4c", 0.4905, 0.25, 0.104]], "relaxed_in": "r²SCAN", "before_relaxation": {"source": "a guess, made by putting other elements into another crystal's structure, and relaxing or resizing it with learned potentials", "space_group": "Pnma", "cell": {"a": 10.412, "b": 3.75, "c": 11.148}, "sites": [["Gd", "4c", 0.1027, 0.25, 0.2183], ["Gd", "4c", 0.1375, 0.25, 0.5551], ["Ge", "4c", 0.1821, 0.25, 0.875], ["O", "4c", 0.0184, 0.25, 0.8406], ["O", "4c", 0.2221, 0.25, 0.0327], ["O", "4c", 0.2648, 0.25, 0.7306], ["O", "4c", 0.2665, 0.25, 0.3774], ["O", "4c", 0.4901, 0.25, 0.1039]]}}, "values": {"formation_energy_eV_per_atom": -3.088, "energy_above_hull_meV_per_atom": 7, "cohesive_energy_eV_per_atom": 6.35, "band_gap_eV": 3.95, "gap_is_direct": false, "least_direct_gap_eV": 4.28, "density_g_per_cm3": 7.14, "volume_Å3_per_atom": 13.59, "magnetic_order": "ferrimagnetic", "kind_of_order_is_decided_in_this_method": false, "net_moment_μB_per_formula_unit": 3.5, "dimensions_of_bonding": 3, "is_polar": false, "nearest_neighbours_Å": {"Ge–O": 1.74, "Gd–O": 2.29}, "neighbours": {"Gd1 and Gd2": "7 O at 2.29 to 2.47 Å", "Ge": "5 O at 1.74 to 1.95 Å [GeO₅ square pyramid]", "O1": "1 Ge at 1.74 Å and 2 Gd at 2.36 Å", "O2 and O3": "1 Ge at 1.80 to 1.82 Å and 3 Gd at 2.33 to 2.41 Å", "O4": "2 Ge at 1.95 Å (149° apart) and 2 Gd at 2.40 and 2.47 Å", "O5": "4 Gd (1 at 2.29, 1 at 2.34 and 2 at 2.36 Å)"}, "shortest_distances_of_other_pairs_Å": {"Gd–Ge": 3.33, "Gd–Gd": 3.63, "Ge–Ge": 3.76}, "lowest_mixture_of_other_formulas": [{"formula": "Gd4GeO8", "space_group": "Pnma", "share_of_atoms": 0.542, "formation_energy_eV_per_atom": -3.349, "structure_is_by_analogy": true}, {"formula": "Gd2Ge2O7", "space_group": "P4_12_12", "share_of_atoms": 0.458, "formation_energy_eV_per_atom": -2.782, "structure_is_from": "OQMD"}], "energy_above_that_mixture_meV_per_atom": 2}, "measured": ["Measured on Gd2GeO5 (P21/c): density 7.07 g/cm³."], "notes_on_the_results": {"notes": ["Through its 7 O, Gd1 shares edges with 5 Gd and 2 Ge, and corners with 2 Gd and 3 Ge. Through its 7 O, Gd2 shares edges with 7 Gd and 2 Ge, and corners with 2 Gd and 1 Ge. Through its 5 O, Ge shares edges with 4 Gd, and corners with 4 Gd and 2 Ge (Ge–O–Ge 149°).", "The crystal lies 7 meV per atom above another structure of this formula, one from the Materials Project in space group P2_1/c. That structure has a formation energy of −3.094 eV per atom and 13.7 Å³ per atom, and is listed with 32 atoms in its primitive cell. On its own mesh of k-points, that structure's gap is 4.5 eV in r²SCAN (a full calculation may find another magnetic order, and a gap that differs by about 1 eV). The Materials Project or the COD lists a sample in that space group.", "The Gd₂Ge₂O₇ in the mixture lies 8 meV per atom below a measured form, which is in space group P1 (COD 1528084).", "The relaxed crystal is itself among the listed phases, one built by analogy with a form of Y₂GeO₅.", "The magnetic order is undecided, since the lowest states are too close to rank with confidence.", "The gap depends on the order: in r²SCAN and on the same k-points, another state, with opposed spins and no net moment, has a gap that is 0.06 eV wider.", "The band gap is indirect, from the zone-boundary point k = (0, 0.5, 0.5) to Γ. Both edges of the gap belong to the majority spin. The least direct gap within one spin lies at Γ. Here k is in the reciprocal axes of the conventional cell."]}, "run_times": {"relaxation_and_ground_state": ["The learned potential PET-OMat, first guess at the structure, which DFT may not use (32 atoms): 7 s on 4 vCPUs (Intel Xeon).", "r²SCAN single point, 13 runs (32 atoms, 24 k-points, spin-polarised): from 31 s to 58 s (both of those: light settings) on 4 vCPUs (AMD EPYC), summing to 9.8 min.", "r²SCAN single point, 48 runs (spin-polarised): from 12 s (32 atoms, 24 k-points, light settings) to 70 s (32 atoms, 96 k-points) on 16 vCPUs, summing to 19 min.", "r²SCAN relaxation (32 atoms, 24 k-points, spin-polarised, 6 steps): 22 s on 16 vCPUs (AMD EPYC).", "r²SCAN single point with band energies, 2 runs (32 atoms, 96 k-points, spin-polarised): 2.0 min (bands at 30 k-points) and 2.5 min (bands at 77 k-points) on 16 vCPUs (AMD EPYC).", "Together these used 7.1 vCPU-hours."]}}